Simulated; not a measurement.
{"conductor": "Cu (fcc)", "space_group": "Fm-3m (225)", "shape": "a free-standing (110) film", "atoms_in_the_bare_cut's_repeat": "Cu11", "nominal_thickness_nm_at_r²SCAN's_lattice": 1.39, "series": ["The (110) films of Cu (fcc)"], "about": "The ballistic conductance counts the channels that are open along the current, with the atoms at rest. It's the most that this perfect periodic structure could pass, with ideal contacts, and isn't a resistivity: a real line conducts far less once it's longer than a mean free path, and roughness can scatter its surface's states most.", "method": "Plane-wave PAW DFT in VASP, in r²SCAN, PBEsol and RPBE, at 450 eV, with the datasets Cu, about 15 Å of vacuum and no dipole correction. The structure is r²SCAN's, and in PBEsol and RPBE it's scaled evenly to that method's own bulk volume, without being relaxed again. The self-consistent run, which gives the work function, has a Gaussian smearing of 0.06 eV, and k-points that span 96 Å or more. In its fixed potential we took the bands and their slopes at 1722 k-points in r²SCAN, on a mesh that is 3 times as fine near the Fermi level. Our own script then continued each level linearly across its cell of that mesh, found the chemical potential at 300 K, and averaged the number of open channels over the electrons' energies. The bulk's values are calculated likewise, along the same direction. The nominal thickness is that of a layer that holds the conductor's atoms at the bulk's mean volume for an atom. The excess energy is at 0 K, over as much of the bulk crystal as its atoms make. 1 fΩ m² is 10⁻¹⁵ Ω m², and one quantum is 77.5 µS.", "structure_found_by": "It's a flat cut through the crystal. It keeps r²SCAN's bulk lattice along its plane, in the shortest repeat. PBEsol relaxed all its atoms, both as cut and from a shaken start with no symmetry. The shaken one ended no lower, to within 5 meV, so r²SCAN then relaxed the other. Longer repeats and other packings weren't searched, so it needn't be the lowest form, and a real film might reconstruct or break up. r²SCAN's relaxation has 0.1 eV of smearing, and k-points that span 40 Å or more. With those it also tried a start with parallel moments and one with mixed signs. No moment of 0.1 μB stayed that lowers the cell by 3 meV, so the final runs start with no spin.", "tests": "Our sums gave free electrons' exact conductance within 1% in one, two and three dimensions, but they can miscount at a node or a small gap, usually upwards, unless the mesh there is very fine. Several metals' bulk conductances are within about 1% of those that a second code, our DFT code, gave by another method, and CoSi's and CuAl2's within 3%. A finer mesh moved most tested bulks' by at most about 1%. In seven films, of Cu, Ru, Mo, NiAl, MoP, CoSi and NbAs, a cutoff of 600 eV, 5 Å more vacuum, denser k-points or a finer mesh for the bands moved r²SCAN's conductance by at most 1.1%, its excess energy by 0.4% and its work function by 0.03 eV (0.7%). ", "lab_check": "The conductance hasn't been checked against measurements. The work functions missed our check, on 24 clean faces of ten elements, in films of 1.5 nm or more, against Derry, Kern and Worth's recommended values (as arXiv:1902.07811 quotes them). On average r²SCAN's were 0.28 eV (5.9%) off, PBEsol's 0.20 eV (4.2%) and RPBE's 0.41 eV (8.7%), mostly too low, where our mark was 5%. Their changes between faces were 38 to 43% off, against a mark of 35%, though about 89% had the right sign.", "results": {"r²SCAN": {"ballistic_conductance_along": {"[1-10]": {"in_quanta_of_2e2_over_h_per_nm_of_width": 20.9, "per_area_of_the_cross_section_per_fOhm_m2": 1.16, "the_bulk's_per_fOhm_m2": 1.17, "over_the_bulk's": 0.991, "quanta_with_the_chemical_potential_shifted_by_eV": {"-0.2": 21.1, "-0.1": 21.0, "+0.1": 21.0, "+0.2": 21.6}, "conductivity_over_the_bulk's_if_all_states_had_one_lifetime": 0.962}, "[001]": {"in_quanta_of_2e2_over_h_per_nm_of_width": 17.1, "per_area_of_the_cross_section_per_fOhm_m2": 0.955, "the_bulk's_per_fOhm_m2": 1.11, "over_the_bulk's": 0.863, "quanta_with_the_chemical_potential_shifted_by_eV": {"-0.2": 16.8, "-0.1": 17.0, "+0.1": 17.3, "+0.2": 17.7}, "conductivity_over_the_bulk's_if_all_states_had_one_lifetime": 0.782}}, "density_of_states_at_the_chemical_potential_per_eV_and_atom_of_the_conductor": 0.266, "the_bulk's_density_of_states": 0.282, "work_function_eV": 4.3, "excess_energy_eV_per_atom": 0.184, "excess_energy_per_nominal_surface_J_m2": 1.79}, "PBEsol": {"lengths_scaled_by": 0.9966, "ballistic_conductance_along": {"[1-10]": {"in_quanta_of_2e2_over_h_per_nm_of_width": 21.0, "per_area_of_the_cross_section_per_fOhm_m2": 1.17, "the_bulk's_per_fOhm_m2": 1.18, "over_the_bulk's": 0.992, "quanta_with_the_chemical_potential_shifted_by_eV": {"-0.2": 21.1, "-0.1": 21.1, "+0.1": 21.2, "+0.2": 21.9}, "conductivity_over_the_bulk's_if_all_states_had_one_lifetime": 0.96}, "[001]": {"in_quanta_of_2e2_over_h_per_nm_of_width": 17.2, "per_area_of_the_cross_section_per_fOhm_m2": 0.964, "the_bulk's_per_fOhm_m2": 1.12, "over_the_bulk's": 0.862, "quanta_with_the_chemical_potential_shifted_by_eV": {"-0.2": 16.9, "-0.1": 17.1, "+0.1": 17.5, "+0.2": 17.8}, "conductivity_over_the_bulk's_if_all_states_had_one_lifetime": 0.782}}, "density_of_states_at_the_chemical_potential_per_eV_and_atom_of_the_conductor": 0.279, "the_bulk's_density_of_states": 0.295, "work_function_eV": 4.41, "excess_energy_eV_per_atom": 0.191, "excess_energy_per_nominal_surface_J_m2": 1.88}, "RPBE": {"lengths_scaled_by": 1.0272, "ballistic_conductance_along": {"[1-10]": {"in_quanta_of_2e2_over_h_per_nm_of_width": 20.5, "per_area_of_the_cross_section_per_fOhm_m2": 1.11, "the_bulk's_per_fOhm_m2": 1.12, "over_the_bulk's": 0.992, "quanta_with_the_chemical_potential_shifted_by_eV": {"-0.2": 20.5, "-0.1": 20.5, "+0.1": 20.7, "+0.2": 21.3}, "conductivity_over_the_bulk's_if_all_states_had_one_lifetime": 0.977}, "[001]": {"in_quanta_of_2e2_over_h_per_nm_of_width": 16.5, "per_area_of_the_cross_section_per_fOhm_m2": 0.897, "the_bulk's_per_fOhm_m2": 1.05, "over_the_bulk's": 0.853, "quanta_with_the_chemical_potential_shifted_by_eV": {"-0.2": 16.1, "-0.1": 16.3, "+0.1": 16.8, "+0.2": 17.3}, "conductivity_over_the_bulk's_if_all_states_had_one_lifetime": 0.77}}, "density_of_states_at_the_chemical_potential_per_eV_and_atom_of_the_conductor": 0.292, "the_bulk's_density_of_states": 0.309, "work_function_eV": 4.13, "excess_energy_eV_per_atom": 0.14, "excess_energy_per_nominal_surface_J_m2": 1.29}}, "agreement_on_the_conductance_per_area": {"[1-10]": {"range_across_methods_as_percent_of_their_mean": 6, "it_is": "within 3% of the bulk's in at least one method"}, "[001]": {"range_across_methods_as_percent_of_their_mean": 7, "it_is": "below the bulk's in every method"}}, "inside_the_film": {"about": "In r²SCAN. The shares of the conductance along [1-10] weigh each state by its projections on the atoms' spheres, which favour d orbitals.", "layers": 11, "spacings_of_the_top_layers_in_the_bulk_and_here_A": [[1.264, 1.141], [1.264, 1.311], [1.264, 1.256]], "percent_of_the_conductance_by_layer_from_the_top": [["Cu", 8.7], ["Cu", 9.2], ["Cu", 9.1], ["Cu", 8.8], ["Cu", 9.7], ["Cu", 8.8], ["Cu", 9.7], ["Cu", 8.8], ["Cu", 9.1], ["Cu", 9.2], ["Cu", 8.7]]}, "structure_in_r²SCAN": {"repeat_A": [[2.5284, 0.0, 0.0], [0.0, 3.5756, 0.0]], "currents'_directions": {"[1-10]": [1.0, 0.0, 0.0], "[001]": [0.0, 1.0, 0.0]}, "atoms_A": [["Cu", 0.0, 0.0, 7.556], ["Cu", 1.264, 1.788, 8.697], ["Cu", 0.0, 0.0, 10.008], ["Cu", 1.264, 1.788, 11.264], ["Cu", 0.0, 0.0, 12.532], ["Cu", 1.264, 1.788, 13.8], ["Cu", 0.0, 0.0, 15.068], ["Cu", 1.264, 1.788, 16.336], ["Cu", 0.0, 0.0, 17.592], ["Cu", 1.264, 1.788, 18.903], ["Cu", 0.0, 0.0, 20.044]]}, "run_times": ["r²SCAN relaxation of a bulk crystal, in VASP (1 atoms): 18 s on 16 vCPUs (AMD EPYC).", "r²SCAN bands of a bulk crystal, in VASP (1 atoms): 175 s on 16 vCPUs (AMD EPYC).", "PBEsol relaxation of a bulk crystal, in VASP, 2 runs (1 atoms): 5 to 10 s each on 16 vCPUs (AMD EPYC).", "PBEsol bands of a bulk crystal, in VASP (1 atoms): 83 s on 16 vCPUs (AMD EPYC).", "RPBE relaxation of a bulk crystal, in VASP, 2 runs (1 atoms): 6 to 14 s each on 16 vCPUs (AMD EPYC).", "RPBE bands of a bulk crystal, in VASP (1 atoms): 78 s on 16 vCPUs (AMD EPYC).", "PBEsol relaxation of a film, in VASP, 2 runs (11 atoms): 278 to 530 s each on 16 vCPUs (AMD EPYC, Intel Xeon).", "r²SCAN relaxation of a film, in VASP (11 atoms): 1,545 s on 16 vCPUs (AMD EPYC).", "r²SCAN single point of a film, in VASP, 2 runs (11 atoms): 522 to 526 s each on 16 vCPUs (AMD EPYC, Intel Xeon).", "r²SCAN bands of a film, in VASP (11 atoms): 6,312 s on 16 vCPUs (AMD EPYC).", "r²SCAN single point of a bulk crystal, in VASP (1 atoms): 209 s on 16 vCPUs (AMD EPYC).", "PBEsol bands of a film, in VASP (11 atoms): 3,740 s on 16 vCPUs (AMD EPYC).", "PBEsol single point of a bulk crystal, in VASP (1 atoms): 167 s on 16 vCPUs (AMD EPYC).", "RPBE bands of a film, in VASP (11 atoms): 4,961 s on 16 vCPUs (AMD EPYC).", "RPBE single point of a bulk crystal, in VASP (1 atoms): 144 s on 16 vCPUs (AMD EPYC)."]}